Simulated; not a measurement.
{"formula": "MgBeSi2As4", "space_group": "I-4", "property": "band gap under pressure", "method": {"name": "r²SCAN, from cells of slightly less and more volume with the shape and atoms relaxed, at 0 K", "program": "dft", "known_error": "In our tests of r²SCAN on nine mostly stiff crystals without moments, the gap's dE/d ln V was on average 1.0 eV from the measured one and its dE/dP 7 meV per GPa, though a soft crystal's error per GPa can be many times that."}, "notes": ["The remaining notes are on the crystal's structure and ground state.", "The gap in r²SCAN is typically 20 to 30% too narrow, by our tests."], "values": {"gap_slope_with_pressure_meV_per_GPa": -25.8, "gap_slope_with_log_volume_eV": 1.89, "least_direct_gap_slope_with_log_volume_eV": 1.89, "hydrostatic_bulk_modulus_GPa": 73.4}, "structure": {"cell": {"a": 5.576, "c": 10.884}, "sites": [["Mg", "2a", 0, 0, 0], ["Be", "2c", 0, 0.5, 0.25], ["Si", "2b", 0, 0, 0.5], ["Si", "2d", 0, 0.5, 0.75], ["As", "8g", 0.2299, 0.2408, 0.3665]], "relaxed_in": "r²SCAN", "starting_structure": "a calculated one from the Open Quantum Materials Database"}, "ground_state": {"method": "r²SCAN", "program": "dft", "energy_above_hull_meV_per_atom": 47, "band_gap_eV": 1.48, "magnetic_order": "none"}, "notes_on_the_results": {"notes": ["With 2% less and more volume (steps of 0.02 in ln V), and the shape and atoms relaxed, the pressure changes by +1.53 and −1.41 GPa, which is a bulk modulus of 73.4 GPa. Each 1% of volume changes a by 0.35% and c by 0.31%.", "The r²SCAN gap changes by −38 meV when squeezed and by +37 meV when stretched, so dE/d ln V is 1.89 eV and dE/dP is −25.8 meV per GPa.", "The gap stays direct, so the least direct gap has nearly the same slope."]}, "run_times": {"this_property": ["r²SCAN relaxation in a fixed cell, 5 runs (8 atoms, 245 k-points): from 9 s (2 steps) to 10 s (3 steps) on 16 vCPUs (AMD EPYC), summing to 46 s.", "r²SCAN single point with band energies, 3 runs (8 atoms, 4×4×4 k-mesh): from 10 s (bands at 24 k-points) to 11 s (bands at 44 k-points) on 4 vCPUs (AMD EPYC), summing to 31 s.", "Together these used 14 vCPU-minutes."]}}